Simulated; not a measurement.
{"property": "capture of carriers at a defect's level", "host": "rhombohedral LaAlO₃", "formula": "LaAlO3", "space_group": "R-3c", "defect": "Sr on a site of La", "symbol": "Sr_La", "level": "(0/-1)", "series": ["Capture at the levels of Sr_La in rhombohedral LaAlO₃", "Capture at the (0/-1) level of Sr_La in rhombohedral LaAlO₃, alone and with a neighbouring defect", "Capture at the (0/-1) level of defects on a site of La in rhombohedral LaAlO₃", "Capture at the (0/-1) level of Sr on a cation's site, in several hosts"], "method": "Every value is calculated by DFT, and not measured, in our plane-wave PAW DFT code. Each is under its method's name: the screened hybrid HSE06; DD-r²SCAN, which is r²SCAN with a share of 1/ε∞ = 0.226 of unscreened exact exchange; the middle-range hybrid HISS; or plain r²SCAN, whose gap is too narrow. The cell has 160 sites, on r²SCAN's lattice, with one mean-value k-point and smooth cutoffs centred on 510 eV (HSE06 and HISS) and 540 eV (DD-r²SCAN and r²SCAN). Each charge's start came from a search of many sites, shapes and spins in r²SCAN and HSE06, on an earlier build. HSE06 relaxed those starts. To find two states that a downhill path joins, one charge's structure is then given the other charge and relaxed. Each method relaxed both states at those spins, and followed each along the line through the minima, with closed shells kept unpolarised. Lower electronic states were searched for at both minima's structures, and not at the other points. The points take a looser SCF tolerance than the default, which moved a test's energy by under 0.2 meV. Where the carrier leaves its orbital on the defect, the difference of the two curves is extended as a straight line. Levels have Kumagai and Oba's correction (Phys. Rev. B 89, 195205), and count from that method's own band edges. The ions beyond the cell are added, as a second vibration that a point charge displaces, to the relaxation energies, Huang–Rhys factors, light, barriers and cross-sections. Cross-sections follow Alkauskas, Yan and Van de Walle (Phys. Rev. B 90, 075202), on each method's anharmonic curves. All take HSE06's electron–phonon coupling with the bands within 26 meV of the edge, uncorrected for the cell's charge, and a point charge's Sommerfeld factor at HSE06's harmonic mean mass. That analysis is by our own code. There is no spin–orbit coupling, dispersion term, vibrational entropy or narrowing of the gap by vibrations.", "lab_check": {"result": "This kind missed most of the marks that were set before it was compared with measurements. Only its levels passed. The figures are HSE06's, mostly for Si, Ge and GaN, and no gate oxide or silicon nitride was checked.", "levels": "Passed in HSE06 and DD-r²SCAN, and missed in the other two. 55 of 57 were found, and missed by 0.13 eV on average (10% of the gap), and by up to 0.67. DD-r²SCAN's missed by 0.13, HISS's by 0.18 and r²SCAN's by 0.28. Differences within a host missed by 0.14 eV, which is 90% of their mean size, though those over 0.2 eV had the right sign in 93% of pairs. The only three in oxides (Ga₂O₃ and ZnO) were all about 0.4 eV too shallow (34 to 71% of their depth). HSE06's gaps of GaN and AlN are 8% too narrow, and the other hybrids' 5 to 16% too wide. Oxides' gaps may be further off.", "relaxation_energies": "Missed. 20 were too large by 0.17 eV on average (53% of the measured mean), as an offset and not a factor, and the other hybrids' were larger still. In GaN about 0.07 eV of that comes from how the measured ones are defined. Changes within a host were good to 28%, and those over 0.1 eV had the right sign in 96% of pairs. Ten phonon energies were 37% too low, largely as they leave out the ions beyond the cell.", "light": "Missed. All 16 energies were too low, by 0.45 eV on average (17%; DD-r²SCAN's missed by 12% and HISS's by 11%) and by up to 1.3 in ZnO, though changes over 0.2 eV within a host all had the right sign. Ten widths in GaN were within 11% on average, but their order was unreliable.", "cross_sections": "Missed badly. 30 of 44 got a value. The 16 that release under three times their relaxation energy were off by a median factor of 10, and by up to 10⁵. The other 14 were off by a median factor of about 6,000, and by up to 10¹⁰ or more, nearly all too low, as were all 7 at attractive centres.", "barriers": "Missed. The cross-sections' own had a value for only 11, which missed by 0.02 eV on average, or as much as their size. Of the 16 classical barriers on the curves, 8 were under 0.1 eV, and the rest were 0.12 to 2.3 eV. So a high barrier or a small cross-section here doesn't show that the real capture is slow."}, "known_error": "A random sample, of 69 levels of 25 defects, was repeated in HSE06 in a cell about twice as large, at one k-point. In gaps over 2 eV the levels moved by 0.3% of the gap on average, the relaxation energies by 1.5% of their mean and the barriers by 5% of theirs. In narrower gaps those were 1.3%, 7% and 27%, the last mostly in a few cases. Cross-sections typically moved under twofold, but at worst by over 10⁵ (in Ge). By the later, fuller set of those repeats, about one in nine distances between the minima, and one in seven Huang–Rhys factors, moved by 10% or more. Searching 26 crossings in all coordinates changed their barriers by about 20% of their mean, and lowered 5 by over 0.1 eV. In a small cell, VASP's HSE06 repeated 172 sums of the two relaxation energies to 0.3% of their mean in the wider gaps, and to 0.5% in the narrower. In one more it ended in another electronic state, and was 55% higher. A barrier that rests on an extended curve is rough. Searching 61 defects again, with three times the random moves, found a lower state at 7 of their 183 stable charges (4%).", "definitions": "Q is the mass-weighted distance along the straight line from the higher charge's minimum (x = 0) to the lower's (x = 1). A charge's relaxation energy is its energy at the other's structure above its own minimum. Its phonon energy is from the cell's curvature along Q about that minimum, and its Huang–Rhys factor counts the phonons in its relaxation. A barrier on the curves is the least classical energy at which the two states meet, with the carrier at its band's edge. Tunnelling or a crossing off the line can make a real activation energy far lower, and a repulsive centre's field adds to it. Marcus's is (released − λ)²/4λ, for the mean relaxation energy λ, where the two are within twofold. A capture is inverted if it releases more than the final charge's relaxation energy. Light's energies are vertical ones, between the level and that band's edge. They're given where they lie in the gap and both charges keep the carrier on the defect, and don't show that it glows. A width is at half height, for a Gaussian. It takes one vibration along the line for all those in the cell, and so is narrower than they would give wherever soft and stiff ones both take part. A cross-section is for direct capture by many phonons alone, into one final structure, and is the coefficient over √(3kT/m), with the density-of-states mass. It leaves out capture through excited or hydrogen-like states, other vibrations, Auger capture and light, so a real one can be far larger. The carrier is taken to be in its band, though many oxides trap holes by themselves. A host's atom between the sites, with an empty site beside it, has sometimes just swung aside by about 1 Å, with its bonds whole. A small v is a vacancy.", "band_gap_eV": {"HSE06": 5.47, "DD-r²SCAN": 6.24, "HISS": 6.16, "r²SCAN": 4.39}, "level_above_valence_band_eV": {"HSE06": 0.22, "DD-r²SCAN": 0.64, "HISS": 0.59}, "distance_between_the_minima_u½Å": {"HSE06": 2.43, "DD-r²SCAN": 2.61, "HISS": 2.98}, "longest_move_of_an_atom_Å": {"HSE06": 0.12, "DD-r²SCAN": 0.12, "HISS": 0.13}, "part_of_each_relaxation_energy_from_ions_beyond_the_cell_eV": 0.33, "states": [{"charge": 0, "net_spin_μB": 1, "structure_in_HSE06": "One Sr lies on a 12-fold site of La, with 12 O at 2.53 to 2.93 Å.", "relaxation_is_a_rough_one_from_an_extended_curve_in": "HSE06, DD-r²SCAN and HISS", "relaxation_energy_eV": {"HSE06": 0.81, "DD-r²SCAN": 0.88, "HISS": 0.97}, "phonon_energy_meV": {"HSE06": 23, "DD-r²SCAN": 28, "HISS": 28}, "Huang_Rhys_factor": {"HSE06": 26.0, "DD-r²SCAN": 24.0, "HISS": 27.0}}, {"charge": -1, "net_spin_μB": 0, "structure_in_HSE06": "One Sr lies on a 12-fold site of La, with 12 O at 2.56 to 2.89 Å.", "relaxation_energy_eV": {"HSE06": 0.96, "DD-r²SCAN": 1.16, "HISS": 1.3}, "phonon_energy_meV": {"HSE06": 30, "DD-r²SCAN": 32, "HISS": 31}, "Huang_Rhys_factor": {"HSE06": 25.0, "DD-r²SCAN": 30.0, "HISS": 36.0}}], "electron_capture": {"reaction": "Sr_La(0) + e⁻ → Sr_La(-1)", "centre": "neutral", "energy_released_eV": {"HSE06": 5.24, "DD-r²SCAN": 5.6, "HISS": 5.57}, "barrier_on_the_curves_eV": {"HSE06": "over 2.5", "DD-r²SCAN": "over 2.5", "HISS": "over 2.5"}, "Marcus's_barrier_eV": {"HSE06": "over 2.5", "DD-r²SCAN": "over 2.5", "HISS": "over 2.5"}, "emitted_light_eV": {"HSE06": 4.28, "DD-r²SCAN": 4.45, "HISS": 4.27}, "its_width_at_0_K_eV": {"HSE06": 0.53, "DD-r²SCAN": 0.55, "HISS": 0.56}, "doubts_on_the_cross_section": "In HSE06 the capture releases over three times its relaxation energy, where one vibration gives far too little, and other routes usually take over.", "direct_multiphonon_cross_section_at_300_K_cm²": {"HSE06": "under 1e-24", "DD-r²SCAN": "under 1e-24", "HISS": "under 1e-24"}, "in_HSE06": {"coupling_eV_per_u½Å": 0.012, "coupling_taken_at": "Sr_La(0)", "Sommerfeld_factor_at_300_K": 1.0}}, "hole_capture": {"reaction": "Sr_La(-1) + h⁺ → Sr_La(0)", "centre": "attractive", "energy_released_eV": {"HSE06": 0.22, "DD-r²SCAN": 0.64, "HISS": 0.59}, "barrier_rests_on_an_extended_curve_in": "HSE06, DD-r²SCAN and HISS", "barrier_on_the_curves_eV": {"DD-r²SCAN": 0.02, "HISS": 0.05}, "Marcus's_barrier_eV": {"HSE06": 0.12, "DD-r²SCAN": 0.04, "HISS": 0.07}, "absorbed_light_that_frees_the_carrier_eV": {"HSE06": 1.19, "DD-r²SCAN": 1.8, "HISS": 1.89}, "doubts_on_the_cross_section": "An attractive centre often captures much faster through its hydrogen-like states. A value over 1.6e-14 cm² passes what s-wave scattering allows at 300 K, so it only shows that the capture is very fast.", "direct_multiphonon_cross_section_at_300_K_cm²": {"HSE06": 3.3e-15, "DD-r²SCAN": 1.3e-13, "HISS": 5.8e-14}, "its_range_among_the_hybrids_in_decades": 1.6, "in_HSE06": {"coupling_eV_per_u½Å": 0.036, "coupling_taken_at": "Sr_La(0)", "Sommerfeld_factor_at_300_K": 7.6, "coefficient_at_300_K_cm³_per_s": 2.4e-08, "cross_section_cm²": {"150 K": 1.5e-15, "450 K": 5e-15}, "its_activation_energy_near_300_K_eV": 0.03}}, "agreement_between_methods": {"the_level_lies": {"in the gap's lower half": "HSE06, DD-r²SCAN and HISS"}, "the_lower_barrier_on_the_curves_is": {"the hole's": "HSE06, DD-r²SCAN and HISS"}, "the_electron's_capture_is": {"inverted": "HSE06, DD-r²SCAN and HISS"}, "the_hole's_capture_is": {"not inverted": "HSE06, DD-r²SCAN and HISS"}, "range_of_λ_among_the_hybrids_as_percent_of_its_mean": 25}, "atoms_in_HSE06": {"orbital_that_takes_the_carrier": "By Löwdin's projections at x = 0.25 and one k-point, which can make like atoms differ, it has 42% on O3 (mostly p), 13% on O13 (mostly p), 10% on O7 (mostly p) and 5% on O15 (mostly p), and 10% on the half of the atoms that is furthest from the defect.", "bonds_and_near_distances_that_change_most_Å_from_0_to_-1": ["La3–O3 2.773 → 2.657", "La4–O13 2.773 → 2.671", "O7–La5 2.730 → 2.634", "O7–La1 2.580 → 2.486", "La2–O16 2.792 → 2.882", "La3–O17 2.616 → 2.706"], "columns": "atom | place at x = 0, in Å from the defect's middle | move to x = 1, in Å | moments at x = 0 and 1, in μB | Bader charges likewise", "nearest_atoms": ["Sr1 | 0.00 0.00 0.00 | -0.04 -0.06 0.02 | 0.01 0.00 | 1.62 1.62", "O1 | -1.30 2.17 0.04 | -0.02 -0.01 -0.02 | 0.00 0.00 | -1.61 -1.61", "O2 | 2.56 -0.06 0.03 | -0.03 0.00 0.00 | 0.00 0.00 | -1.61 -1.61", "O3 | -1.29 -2.29 -0.02 | -0.03 0.01 0.05 | 0.52 0.00 | -1.21 -1.61", "O4 | 0.12 1.53 -2.20 | 0.02 -0.01 0.00 | 0.00 0.00 | -1.60 -1.60", "O5 | 1.22 0.88 2.22 | 0.02 0.00 0.03 | 0.00 0.00 | -1.60 -1.60", "O6 | 1.23 -0.99 -2.17 | 0.01 -0.01 -0.03 | 0.00 0.00 | -1.60 -1.60", "O7 | 0.06 -1.61 2.16 | 0.09 -0.02 0.09 | 0.11 0.00 | -1.54 -1.60", "O8 | -1.51 -0.68 -2.22 | 0.02 -0.01 0.02 | 0.00 0.00 | -1.60 -1.60", "O9 | -1.51 0.59 2.28 | 0.02 -0.02 -0.03 | 0.01 0.00 | -1.60 -1.60", "O10 | 1.42 2.43 0.00 | -0.02 0.01 0.03 | 0.00 0.00 | -1.60 -1.60", "O11 | -2.87 -0.08 0.04 | -0.05 0.02 -0.01 | 0.04 0.00 | -1.59 -1.60", "O12 | 1.43 -2.56 0.04 | -0.02 0.01 -0.03 | 0.00 0.00 | -1.59 -1.60", "Al1 | -0.04 3.04 -1.07 | 0.00 -0.01 0.00 | 0.00 0.00 | 2.59 2.59", "La1 | 2.64 -1.59 2.18 | -0.01 -0.01 0.01 | 0.00 0.00 | 2.20 2.19", "La2 | 0.03 -3.14 -2.20 | -0.06 0.01 0.06 | 0.00 0.00 | 2.19 2.19", "La3 | -2.73 -1.60 2.24 | 0.04 0.00 -0.05 | 0.00 0.00 | 2.20 2.19", "O13 | -2.50 -3.16 -2.08 | -0.04 0.00 -0.09 | 0.15 0.00 | -1.50 -1.59", "O14 | 1.40 -0.71 4.33 | 0.00 0.04 0.07 | 0.01 0.00 | -1.58 -1.59", "O15 | -0.22 -4.68 0.01 | 0.01 -0.04 0.02 | 0.05 0.00 | -1.57 -1.59", "O16 | 2.82 -3.16 -2.17 | 0.03 0.00 0.01 | 0.00 0.00 | -1.59 -1.59", "La4 | -2.70 -1.58 -4.36 | -0.01 -0.02 0.02 | 0.00 0.00 | 2.19 2.19", "La5 | -0.03 -3.16 4.40 | 0.00 0.01 -0.02 | 0.00 0.00 | 2.19 2.19", "O17 | -3.95 -0.68 4.37 | -0.02 0.01 0.03 | 0.00 0.00 | -1.59 -1.60"]}, "curves_in_HSE06": {"columns": "x | Q in u½Å | the cell's energy in eV above its own minimum, of Sr_La(0) | of Sr_La(-1). Brackets mark a point that the curve leaves out, as one charge's electrons are changing their state there or before it, and a dash one that wasn't obtained.", "points": ["-2.29 | -5.56 | 2.607 | 6.612", "-1.71 | -4.16 | 1.407 | 4.534", "-1.16 | -2.81 | 0.615 | 2.900", "-0.69 | -1.68 | 0.206 | 1.797", "0.00 | 0.00 | 0.000 | 0.638", "0.25 | 0.61 | 0.020 | 0.361", "0.50 | 1.21 | (0.063) | 0.161", "0.75 | 1.82 | (0.091) | 0.040", "1.00 | 2.43 | (0.093) | 0.000", "1.46 | 3.56 | (0.230) | 0.143", "1.95 | 4.73 | (0.670) | 0.606", "2.43 | 5.91 | (1.444) | 1.406", "2.94 | 7.13 | (2.617) | 2.609"]}, "host_crystal": {"primitive_cell_Å": ["-2.6844 1.5498 4.3704", "-2.6844 -1.5498 -4.3704", "0.0000 -3.0997 4.3704"], "supercell_matrix": [[-1, 1, -1], [-1, 1, 3], [3, 1, -1]], "nearest_image_Å": 13.1, "means_over_directions_in_r²SCAN": {"optical_permittivity": 4.42, "static_permittivity": 27.1, "mean_longitudinal_optical_phonon_meV": 78}, "masses_of_one_band_and_valley_in_HSE06": {"electron": {"density_of_states": 0.57, "harmonic_mean": 0.56}, "hole": {"density_of_states": 2.6, "harmonic_mean": 1.6}}}, "notes_on_the_results": {"notes_with_values_in_HSE06_unless_they_name_another_method": ["In r²SCAN a carrier spread over the cell on relaxing, so there are no values."]}, "run_times": ["HSE06 relaxation and search for lower electronic states in our DFT code, 3 runs (160 atoms): 24 to 36 s each on one H100.", "HSE06 in our DFT code: both charges' relaxations, the points of both curves, and the searches for lower electronic states (160 atoms): 243 s on one H100.", "HSE06 relaxation of the perfect supercell, and band edges in the primitive cell, in our DFT code (160 atoms): 13 s on one H100.", "HSE06 electron–phonon couplings with the band edges in our DFT code (160 atoms): 128 s on one H100.", "DD-r²SCAN in our DFT code: both charges' relaxations, the points of both curves, and the searches for lower electronic states (160 atoms): 297 s on one H100.", "DD-r²SCAN relaxation of the perfect supercell, and band edges in the primitive cell, in our DFT code (160 atoms): 14 s on one H100.", "HISS in our DFT code: both charges' relaxations, the points of both curves, and the searches for lower electronic states (160 atoms): 280 s on one H100.", "HISS relaxation of the perfect supercell, and band edges in the primitive cell, in our DFT code (160 atoms): 25 s on one H100.", "r²SCAN in our DFT code: both charges' relaxations, the points of both curves, and the searches for lower electronic states (160 atoms): 931 s on 32 vCPUs (Intel Xeon Platinum 8488C).", "r²SCAN relaxation of the perfect supercell, and band edges in the primitive cell, in our DFT code (160 atoms): 40 s on 32 vCPUs (Intel Xeon)."]}